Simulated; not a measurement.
{"formula": "NbWFe4", "space_group": "F-43m", "property": "magnetic ground state among collinear orders", "method": {"name": "r²SCAN", "program": "dft", "known_error": "On metals of V to Ni other than oxides and halides in our tests, it told rightly whether a magnet has a net moment or is an antiferromagnet in 82 of 96, made strong magnets' net moments 14% too large on average, and gave moments to 13 of 22 that have no magnetic order. Its competing phases and elements may have used any of our builds. Put on one zero, their energies agreed within 0.13 meV per atom in nine of ten, but about one magnetic run in fifty ended in another state."}, "notes": ["The moments are spins alone, and a site's is that within a sphere whose radius is about 0.4 of its atom's shortest bond.", "The values with spin–orbit coupling rest on a further run, with no atom moved and the spins started along c. All the others leave it out.", "The polarisation is averaged over about 0.1 eV.", "Moments that are too large can reverse the polarisation's sign, as they do in iron.", "r²SCAN puts the magnetic metals Cr, Fe and Co too low in energy beside many of their compounds, so one that has been made can seem unstable, most of all where that element is among its competing phases.", "In our tests r²SCAN made most magnetic metals' net moments too large, a few by over half. A weak moment can be several times too large, and even a large one may not be real."], "caution": "Some of these results are doubtful; see the notes after them.", "structure": {"cell": {"a": 6.824}, "sites": [["Nb", "4a", 0, 0, 0], ["W", "4c", 0.25, 0.25, 0.25], ["Fe", "16e", 0.6247, 0.6247, 0.6247]], "relaxed_in": "r²SCAN", "starting_structure": "a calculated one from the Alexandria database"}, "values": {"magnetic_order": "ferromagnetic", "kind_of_order_is_decided_in_this_method": true, "net_moment_μB_per_formula_unit": 9.73, "magnetisation_T": 1.43, "site_moments_μB": {"Nb": -0.08, "W": 0.2, "Fe": 2.53}, "spin_polarisation_at_fermi_level_percent": 1, "with_spin_orbit": {"sizes_of_spin_moments_μB": {"W": 0.19, "Fe": 2.52}, "net_spin_moment_μB_per_formula_unit": 9.73}, "without_it_on_the_same_k_points": {"sizes_of_spin_moments_μB": {"W": 0.2, "Fe": 2.53}, "net_spin_moment_μB_per_formula_unit": 9.76}, "list_of_orders": [{"order": "parallel spins", "energy_meV_per_magnetic_atom": 0}, {"order": "spins opposed in 1/4 of the Fe–Fe pairs at 2.41 Å and half at 4.18 Å", "energy_meV_per_magnetic_atom": 38}, {"order": "spins opposed in 1/3 of the Fe–Fe pairs at 2.41 Å and 2/3 at 4.18 Å", "energy_meV_per_magnetic_atom": 124}, {"order": "spins opposed in 2/3 of the Fe–Fe pairs at 2.41 Å and 1/3 at 4.18 Å", "energy_meV_per_magnetic_atom": 215}]}, "ground_state": {"method": "r²SCAN", "program": "dft", "energy_above_hull_meV_per_atom": 81}, "notes_on_the_results": {"notes": ["By their coarse meshes of k-points, the list's energies can be several meV off.", "This is the lowest state found from eight collinear starts. The list's distances and energies, per Fe, are from rougher runs with fewer k-points, on the structure relaxed from parallel spins. With the two compared states relaxed and with the full k-points, the best other state lies 29 meV per Fe higher. The list leaves out further states, from +73 up."]}}